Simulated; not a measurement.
{"formula": "MnAl", "space_group": "P4/mmm", "property": "Raman spectrum", "method": {"name": "harmonic modes at Γ, from force constants by displacements in r²SCAN", "program": "The DFT code, with our own scripts for the modes and their symmetries", "known_error": "In our tests on 8 metals, half of 23 measured Raman lines were met within 2.1%, but three were 13 to 15% off."}, "notes": ["Scattering by magnons is left out.", "The k-points can move a metal's low modes far: in our tests a denser mesh raised one by half in one metal, and made a large imaginary one real in another.", "The remaining notes are on the crystal's structure and ground state.", "r²SCAN can give a metal moments that are too large, or that the real one lacks, and can choose the wrong order.", "r²SCAN's large moments on Mn made several metals' volumes over 5% too large in our tests."], "values": {"lines_allowed_by_symmetry": 0, "strongest_line_cm-1": null, "strongest_line_percent_of_area": null, "strongest_line_efficiency_1e-9_per_cm_per_sr": 0, "total_efficiency_1e-9_per_cm_per_sr": 0, "lines": [], "optical_modes_by_where_symmetry_allows_them": {"infrared": "A2u + Eu"}}, "structure": {"cell": {"a": 2.786, "c": 3.578}, "sites": [["Mn", "1a", 0, 0, 0], ["Al", "1d", 0.5, 0.5, 0.5]], "relaxed_in": "r²SCAN", "starting_structure": "a calculated one from the Materials Project"}, "ground_state": {"method": "r²SCAN", "program": "dft", "energy_above_hull_meV_per_atom": 0, "magnetic_order": "antiferromagnetic"}, "notes_on_the_results": {"notes": ["There is no first-order Raman line. Weaker scattering by pairs of phonons isn't calculated.", "A separate calculation of its harmonic spectrum, by frozen waves, found no imaginary mode at its own wavevectors."]}, "run_times": {"this_property": ["r²SCAN finite-difference Γ-point phonons with their ground state (4 atoms, 3,888 k-points, spin-polarised): 2.3 min on 16 vCPUs (Intel Xeon)."]}}